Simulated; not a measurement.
{"material": "amorphous Ge₂₈Sn₆Te₄₅Se₂₁", "nominal_atomic_percent": {"Ge": 28.0, "Se": 21.0, "Sn": 6.0, "Te": 45.0}, "how_its_cells_were_made": "A learned potential (a NEP) cooled 6 melts of about 100 atoms (starting temperature 1200 K) at 0.7 K/ps, under 0.3 GPa, and another, PET-MAD, annealed them. VASP, in r²SCAN+rVV10 without spin, then relaxed each glass's atoms and volume at 0 K. The melts were cooled under a load, which was chosen to bring six trial glasses near their measured densities. So fast a quench leaves more disorder than a real glass has, and the composition may really crystallise or unmix.", "cells": 6, "density": {"method": "The volume that VASP's r²SCAN+rVV10 gave after the learned potential's quench.", "known_error": "It was about 4% under the measured density in 32 chalcogenide glasses and films.", "g_per_cm3": 5.24}, "thermal_conductivity": {"method": "Calculated by the harmonic theory of Allen and Feldman, in r²SCAN+rVV10 without spin, by our plane-wave PAW DFT code. That relaxed each cell's atoms again at its volume, to 0.003 eV/Å, and found its force constants by perturbation theory, at 300 eV and Γ. They were interpolated to 4×4×4 wavevectors, with the long-ranged forces of the Born charges. Those forces are left out in cells 2, 3, 4 and 6, and the levels there are smeared by 0.05 eV. A mode's diffusivity sums its couplings to the others by the heat flux, and we gave that sum's delta function a Gaussian's standard deviation of 0.3 to 0.32 meV, which is four spacings of the lower half of the modes. The modes have Bose–Einstein statistics, and the structure is frozen at every temperature. Anharmonicity, the long free paths of sound waves, any electrons' heat and a film's interfaces are left out.", "known_error": "It usually reads low, and it failed its check on changes. For about 35 chalcogenide glasses and films at room temperature, it gave a median of about 0.75 of the measured value, and 0.6 to 1.15 for eight in ten. Most bulk selenides read about 0.7, as did Ge₂Sb₂Te₅, the best-measured film, while one laboratory's films and two Te-rich glasses mostly read high. It followed the changes among bulk Ge–Ga–Se glasses, but among like tellurides it did worse than assuming none. Other temperatures are unchecked, and many such glasses soften or crystallise below 600 K.", "numerical_tests": "In tests on about ten chalcogenide cells, another k-point moved the value at 300 K by up to 4%, and the recommended 500 eV by about 1% at most. Leaving out the Born charges' forces lowered it by 2 to 6%. VASP's force constants, with our own sum, gave 7% more in one cell. Twice the atoms moved GeSe₂'s by −1 ± 3%.", "cautions": ["Some of these results are doubtful; see the notes after them."], "at_300_k_w_per_m_k": 0.139, "its_standard_error_over_the_cells": 0.003, "by_cell_at_300_k_w_per_m_k": {"1": 0.128, "2": 0.135, "3": 0.142, "4": 0.148, "5": 0.141, "6": 0.138}, "thermal_diffusivity_at_300_k_mm2_per_s": 0.112, "by_temperature_w_per_m_k": {"100 K": 0.13, "150 K": 0.135, "200 K": 0.137, "250 K": 0.138, "300 K": 0.139, "400 K": 0.139, "500 K": 0.14, "600 K": 0.14}, "notes_on_the_results": {"cautions": ["In cells 4 and 5, some interpolated modes away from Γ are imaginary, and are left out.", "Cell 2: Its response to a field was very uneven, or off by over 10% by the program's estimate, so it was run again without the field."]}}, "minimum_thermal_conductivity": {"method": "Cahill and Pohl's formula, for comparison, with the speeds of sound from Voigt's averages of VASP's r²SCAN+rVV10 elastic constants. For those a learned potential proposed how the ions follow a strain.", "known_error": "It reads high. For about 35 chalcogenides, the value at 300 K was a median 1.3 times the measured one, and 1.1 to 2.1 for eight in ten. Such cells' Young's moduli average about 14% under the measured ones, so the speeds are probably a little low.", "longitudinal_and_transverse_speeds_km_per_s": [2.36, 1.29], "at_300_k_w_per_m_k": 0.27, "at_high_temperature_w_per_m_k": 0.27}, "thermodynamics": {"method": "Our harmonic sums over the same r²SCAN+rVV10 modes of our DFT code, at constant volume.", "known_error": "They weren't checked against measurements. They leave out anharmonicity, expansion, the glass transition and the configurational entropy.", "heat_capacity_j_per_g_k": {"100 K": 0.189, "150 K": 0.215, "200 K": 0.227, "250 K": 0.234, "300 K": 0.237, "400 K": 0.241, "500 K": 0.243, "600 K": 0.244}, "vibrational_entropy_at_300_k_j_per_k_and_mole_of_atoms": 45.6, "zero_point_energy_mev_per_atom": 21.9}, "vibrations": {"method": "Our sums over the same harmonic r²SCAN+rVV10 modes and Allen–Feldman diffusivities of our DFT code, with the cells pooled. A participation ratio is 1 where all atoms share a mode's energy equally.", "known_error": "They weren't checked against measurements. In four cells of various glasses, VASP's wavenumbers agreed within about 5 cm⁻¹ (root mean square). So small a cell describes the lowest band poorly, and overstates a localised mode's participation ratio.", "columns": ["per cent of the modes", "their mean diffusivity in mm²/s", "per cent of the conductivity at 300 K", "their mean participation ratio at Γ", "per cent of the infrared intensity at Γ, by the Born charges of cells 1 and 5"], "by_wavenumber_per_cm": {"0 to 20": [2.9, 0.468, 12.6, 0.33, 1.2], "20 to 40": [10.4, 0.27, 26.0, 0.44, 2.8], "40 to 60": [14.1, 0.19, 24.6, 0.44, 4.9], "60 to 80": [13.8, 0.136, 17.3, 0.45, 6.5], "80 to 100": [11.0, 0.094, 9.5, 0.37, 8.5], "100 to 120": [6.8, 0.053, 3.3, 0.23, 7.8], "120 to 140": [6.3, 0.035, 2.0, 0.16, 7.3], "140 to 160": [6.4, 0.027, 1.5, 0.16, 6.0], "160 to 180": [6.3, 0.018, 1.0, 0.11, 7.5], "180 to 200": [3.9, 0.012, 0.4, 0.08, 7.8], "200 to 220": [4.1, 0.013, 0.5, 0.07, 6.4], "220 to 240": [5.0, 0.014, 0.6, 0.08, 10.6], "240 to 260": [4.2, 0.012, 0.4, 0.08, 11.9], "260 to 280": [2.6, 0.007, 0.1, 0.06, 4.7], "280 to 300": [1.9, 0.005, 0.1, 0.05, 5.2], "300 to 320": [0.3, 0.002, 0.0, 0.03, 1.0]}}, "run_times": ["r²SCAN+rVV10 relaxation, perturbation theory with a field and Allen–Feldman sums in our DFT code, 3 runs (100 atoms): 2,679 to 2,971 s each on 16 vCPUs (AMD EPYC).", "r²SCAN+rVV10 relaxation, perturbation theory and Allen–Feldman sums in our DFT code, 4 runs (100 atoms): 1,040 to 2,753 s each on 16 vCPUs (AMD EPYC)."]}